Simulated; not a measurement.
{"formula": "Zr2MnGe2", "space_group": "P4/mbm", "property": "orbital make-up of the electronic states", "method": {"name": "r²SCAN, with Löwdin's projections of the states", "program": "our DFT code", "known_error": "In our tests on 61 crystals, our DFT code and VASP agreed within 0.05 eV on a centre and 1 point on a share nine times in ten, but another choice of orbitals often changes a share by 10 to 60% of itself, and typically moves a centre by 0.1 eV, or by 0.3 for an early metal's d and 0.7 for a metal's p."}, "notes": ["Our DFT code projects the states on free atoms' orbitals, made orthogonal by Löwdin's method, and our own script averages over energy, so counts and shares are approximate.", "A shell's centre is the mean energy of the middle 80% of its filled states, over all its element's atoms, and its marks are the means around their 10% and 90% points. Its count includes its share of the bonds, so a formally empty shell has one too.", "Energies are from the Fermi level, and states are counted down to −12 eV, or −17 for Zr 4d, Ge 4s and Ge 4p. A shell may have gaps between its marks, so its centre is a mean and needn't be a level. Weight in a distant band can pull a mark far out, and the centre too.", "Densities of states are of both spins, and are converged to about 5%, except beside narrow peaks and in dips. Those at the Fermi level are averaged over about 0.1 eV, so beside a steep edge they take in its tail.", "The rest of the states lies in shells that aren't named, such as most elements' outer s, or in no orbital, as between the atoms. Most metals' empty p shells aren't projected on, so their neighbours' counts and shares take in part of that weight.", "The remaining notes are on the crystal's structure and ground state.", "r²SCAN can give a metal moments that are too large, or that the real one lacks, and can choose the wrong order."], "caution": "The crystal's structure or ground state is in some doubt; see the notes after the results.", "values": {"filled_shells": {"Zr 4d": {"electrons_per_atom": 3.2, "centre_eV": -2.18, "lower_mark_eV": -6.3, "upper_mark_eV": -0.3}, "Mn 3d": {"electrons_per_atom": 5.6, "centre_eV": -2.66, "lower_mark_eV": -3.9, "upper_mark_eV": -0.7}, "Ge 4s": {"electrons_per_atom": 1.3, "centre_eV": -9.37, "lower_mark_eV": -11.0, "upper_mark_eV": -6.0}, "Ge 4p": {"electrons_per_atom": 3.1, "centre_eV": -3.39, "lower_mark_eV": -6.1, "upper_mark_eV": -1.4}}, "states_at_the_fermi_level_per_eV_per_atom": 0.62, "mean_states_per_eV_per_atom_in_ranges_from_the_fermi_level": {"−1.5 to 0 eV": 0.61, "−0.3 to 0 eV": 0.79, "0 to 0.3 eV": 0.48, "0 to 1.5 eV": 0.5}, "shares_at_the_fermi_level_percent": {"Zr 4d": 57, "Mn 3d": 30, "Ge 4p": 6, "the rest": 7}, "states_at_the_fermi_level_per_eV_per_atom_of_its_element": {"Zr 4d": 0.89, "Mn 3d": 0.93, "Ge 4s": 0.006, "Ge 4p": 0.09}}, "structure": {"cell": {"a": 6.765, "c": 3.934}, "sites": [["Zr", "4g", 0.1726, 0.6726, 0], ["Mn", "2b", 0, 0, 0.5], ["Ge", "4h", 0.3679, 0.8679, 0.5]], "relaxed_in": "r²SCAN", "starting_structure": "a calculated one from the Alexandria database"}, "ground_state": {"method": "r²SCAN", "program": "our DFT code", "energy_above_hull_meV_per_atom": 73, "magnetic_order": "ferromagnetic", "kind_of_order_is_decided_in_this_method": false}, "notes_on_the_results": {"notes": ["Within 1.5 eV of the Fermi level the density of states, per eV and atom and averaged over about 0.1 eV, is highest (0.85) at −0.15 eV. It stays above half of that from −1.33 to +0.28 eV. Within 1.5 eV of the Fermi level it is lowest (0.30) at +0.70 eV.", "The remaining notes are on the crystal's structure and ground state.", "The magnetic order is undecided, since the lowest states are too close to rank with confidence."]}, "run_times": {"this_property": ["Our DFT code, r²SCAN single point with density of states (10 atoms, 324 k-points, 1,700-point k-mesh for the density of states, spin-polarised): 70 s on 16 vCPUs (Intel Xeon)."]}}